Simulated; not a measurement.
{"title": "H₂O breaking the last Ge–Ge back bond of (*Ge)GeBr₃, on Ge(111), with one H on each top Ge atom", "sort": "cleavage of the last back bond", "process": "chemical etching, by neutral molecules or atoms in a vacuum, with no ions, light or solvent", "equation": "(*Ge)GeBr₃ + H₂O(g) → *GeH + GeBr₃(OH)(g)", "notation": "A star marks an atom that is bound to the rest of the solid, a dot a dangling bond, and (g) one molecule or atom in the gas.", "surface": "Ge(111), with one H on each top Ge atom. In place of one H, a further Ge atom with Br, Br and Br was bound to the surface.", "molecules": ["H₂O, water"], "series": [{"series": "A molecule breaks one of a surface atom's bonds (the proton's relay: none; the surface: Ge(111), with one H on each top Ge atom; the site: 1; the bond: to *Ge (a back bond); the atom's end groups: Br₃; the atom's bonds to the solid: 1; the added atom: Ge)", "what_changes": "the etchant", "here": "H₂O"}, {"series": "A molecule breaks one of a surface atom's bonds (the etchant: H₂O; the proton's relay: none; the surface: Ge(111), with one H on each top Ge atom; the site: 1; the bond: to *Ge (a back bond); the atom's bonds to the solid: 1; the added atom: Ge)", "what_changes": "the atom's end groups", "here": "Br₃"}], "method": {"slab": "The slab was cut from the bulk crystal, with 3 bilayers and an H-capped back. The lowest bilayer and its H are held. For this record DFT relaxed all but the 27 held atoms of the slab's 75 (Ge₅₅H₁₇Br₃), in a periodic cell of 12.00 by 12.00 Å at 120° (1.25 nm²) that is 27.5 Å high. The cell's sides and the held atoms' places were set beforehand, with our DFT code, another plane-wave PAW code.", "dft": "Plane-wave PAW DFT in VASP 6.6.1, with a cutoff of 500 eV, a 2×2 mesh of k-points shifted from Γ by 0.5 and 0.5 of a step, Gaussian smearing of 0.01 eV and a dipole correction. Each gas is one molecule in a box, at the same cutoff. The PAW datasets are VASP's Br_GW, Ge_GW, Ge_d, H_GW and O_GW_new, whose projectors are applied in real space on slabs. Of an element's two, the one with the d shell as valence is for its atoms in the bonds that the search named, those that leave, those bound to N, O or F before the step, and a gas's. Structures were converged on r²SCAN+rVV10's own forces, to 0.045 eV/Å unless a doubt says otherwise, by our optimiser, in which a learned potential only chooses the next point. Each energy is then a single point from a fresh start, with its total moment held at a whole number. Where a closed shell on a slab had orbitals that polarise easily, or a narrow gap, a start with opposed moments was tried too, and a triplet if that won, if the gap was narrow or, in r²SCAN+rVV10, if one atom had filled and empty levels close together. A molecule with a small gap was tried at other total moments. Other methods began from r²SCAN+rVV10's moments, and on a slab kept an open shell's total. The lowest state is given, and that search can miss a lower one. The values in HSE06-D3(BJ), rev-vdW-DF2 and RPBE are such single points on r²SCAN+rVV10's structures, and not those methods' own minima or saddles. RPBE has no dispersion term, so can put a state that dispersion binds, as it does a large adsorbed molecule, far too high. Short launches in RPBE start each run, seed its spins, and print the charges of r²SCAN+rVV10's orbitals, which they then hold still. Their energies and forces, of which VASP can warn, aren't used. HSE06's exact exchange is on VASP's coarser grid (PRECFOCK = Fast), which by an estimate puts about 1% of such cases off by 0.02 to 0.05 eV, or over 10% of a small value.", "search": "Paths were searched with the potential PET-MAD (PET-MAD-S 1.6, learned from r²SCAN without spin), with D3(BJ) added. From 1 choice of reacting atoms it relaxed 112 poses with the bonds half made, tried to climb from 19 of them to saddles, and drove the bonds from 10 other starts, and found 6 paths, repeats included. 5 of the lowest paths were then tried in DFT. The record gives one that runs downhill from the gas if there is one, and otherwise the lowest, preferring those without side reactions. Each saddle has a negative curvature in DFT, and was followed down on both sides. A lower path, or another reaction altogether, may exist. Any barrier between the gas and the path's start wasn't searched for in DFT. Beside those counts, a second search from 36 new starts, with another learned potential, offered DFT two further paths. The path that is given came from it. The lowest product was also sought by a second search, from new starts.", "clusters": "A value “on a cluster” is the slab's in HSE06-D3(BJ), plus the named method's less HSE06-D3(BJ)'s on H11Br3Ge5O, which is cut from each structure around the reacting atoms, with H on its 9 cut bonds. A gas is its own cluster. Those runs are PySCF's, all-electron and scalar-relativistic (X2C), with density fitting and no counterpoise correction. The functionals are in x2c-TZVPPall with added diffuse functions, and the VV10 and rVV10 terms are evaluated on densities that were converged without them. Whatever the cluster leaves out, such as most of a molecule's binding by dispersion, stays the hybrid's. As a test of the cut, the change from r²SCAN+rVV10 to HSE06-D3(BJ) in the barrier differs by 0.07 eV between cluster and slab, or 3% of that value. In six steps of deposition, ωB97M-V's values on a cluster lay a mean 0.07 eV (6%) from its values on the whole slab in our DFT code, mostly binding more, and 0.19 eV (25%) for one adsorption.", "zero_point_terms": "They are harmonic, from the vibrations of 11 atoms at and around the reacting bonds, with all the others held. DFT's are from central differences of 0.03 Å, which soften the turning of an X–H, so that a free H₂'s or HF's reads up to about 200i cm⁻¹. "}, "known_errors": ["Where 17 saddles from the same search were set against experiments, mostly for small molecules on silicon and metals, r²SCAN+rVV10's energy from the gas was off by 0.38 eV on average (70% of their mean size), and too low in 16. Against seven measured activation energies of eliminations from silanes, halodisilanes and germanes in the gas, r²SCAN+rVV10 with zero-point terms was off by 0.18 eV on average (8%), and missed our mark on the changes between like reactions (0.28 eV off, or about 100% of their mean size). On those molecules ωB97M-V (7%) and CCSD(T) (5%) met our marks. The highest step of one atom's removal didn't predict the measured activation energies of eight whole etches of Si and SiO₂, and missed our mark. Three of those, all by halogens or their atoms, had a stage for which no path to a stable product was found, and the other five were off by 0.8 eV on average (about 80%). These checks, and any counts of repeated searches, are from calculations in our DFT code, another code. The quickest 26 of 28 steps that were searched afresh in both codes had the same sort of outcome, though in one a search found only a part of the path. Their r²SCAN+rVV10 barriers and other energies differed by a mean 0.018 eV (under 2%), and by at most 0.05 eV but for two reaction energies (0.13 and 0.28 eV), whose searches probably found different products. The other 2 weren't compared.", "In a random 44 steps with a whole barrier, a harder search from another seed moved that by a mean 0.04 eV (3%), and lowered no highest saddle by over 0.05 eV, but in two it found only a barrier 0.3 or 0.5 eV (5 or 48%) higher. Of eight with a partial or stray path, it lowered one by 1.05 eV (75% of those barriers' mean). Of 11 with no barrier, it gave a saddle in one. ", "Energies are electronic ones, extrapolated to no smearing, with no zero-point, thermal or entropy terms and no spin–orbit coupling. They hold for this slab and coverage, and the slab's size wasn't varied for this case."], "doubts": ["Some of these results are doubtful; see the notes after them."], "reacting_bonds": {"mechanism_searched": "The reacting Ge atom gains OH, and the Ge atom from which it parts gains H.", "site_and_mechanism": "directly", "bonds_to_form": ["Ge72–O76", "Ge46–H77"], "bonds_to_break": ["O76–H77", "Ge72–Ge46"]}, "outcome": "One saddle was found on the path.", "values": [{"quantity": "barrier", "definition": "The energy of the saddle less that of the path's start.", "eV": {"r²SCAN+rVV10": 2.26, "HSE06-D3(BJ)": 2.48, "rev-vdW-DF2": 2.07, "RPBE": 1.85, "ωB97M-V on a cluster": 2.58}, "agreement": "The slab's 3 methods with dispersion span 0.41 eV, or 18% of r²SCAN+rVV10's value.", "zero_point_term_to_add_eV": {"r²SCAN+rVV10": -0.05}}, {"quantity": "saddle's energy from the gas", "definition": "The energy of the saddle less that of the reactants apart. It's negative where the saddle lies below the gas's level.", "eV": {"r²SCAN+rVV10": 1.98, "HSE06-D3(BJ)": 2.24, "rev-vdW-DF2": 1.82, "RPBE": 1.89, "ωB97M-V on a cluster": 2.36}, "agreement": "The slab's 3 methods with dispersion agree on the sign, and span 0.42 eV, or 21% of r²SCAN+rVV10's value. RPBE, without dispersion, has the same sign as r²SCAN+rVV10.", "zero_point_term_to_add_eV": {"r²SCAN+rVV10": -0.01}}, {"quantity": "reverse barrier", "definition": "The energy of the saddle less that of the path's end.", "eV": {"r²SCAN+rVV10": 1.57, "HSE06-D3(BJ)": 1.59, "rev-vdW-DF2": 1.28, "RPBE": 1.52, "ωB97M-V on a cluster": 1.88}, "agreement": "The slab's 3 methods with dispersion span 0.31 eV, or 20% of r²SCAN+rVV10's value.", "zero_point_term_to_add_eV": {"r²SCAN+rVV10": 0.01}}, {"quantity": "largest rise", "definition": "Each method's own largest rise from one state to a later one, between the reactants and the products, among the states that it calculated. In r²SCAN+rVV10 it's from the path's start to the saddle.", "eV": {"r²SCAN+rVV10": 2.26, "HSE06-D3(BJ)": 2.48, "rev-vdW-DF2": 2.07, "RPBE": 1.89, "ωB97M-V on a cluster": 2.58}, "agreement": "The slab's 3 methods with dispersion span 0.41 eV, or 18% of r²SCAN+rVV10's value.", "zero_point_term_to_add_eV": {"r²SCAN+rVV10": -0.05}}, {"quantity": "adsorption energy", "definition": "The energy of the path's start less that of the reactants apart. It's negative where the gas binds, before it reacts. Only places near the reacting sites were searched.", "eV": {"r²SCAN+rVV10": -0.28, "HSE06-D3(BJ)": -0.24, "rev-vdW-DF2": -0.25, "RPBE": 0.03, "ωB97M-V on a cluster": -0.23}, "agreement": "The slab's 3 methods with dispersion agree on the sign, and span 0.04 eV, or 14% of r²SCAN+rVV10's value.", "zero_point_term_to_add_eV": {"r²SCAN+rVV10": 0.04}}, {"quantity": "reaction energy", "definition": "The energy of the products apart less that of the reactants apart. It's negative where the step releases energy. The surface after was relaxed from this path's end, and may not be in its lowest form.", "eV": {"r²SCAN+rVV10": 0.76, "HSE06-D3(BJ)": 1.16, "rev-vdW-DF2": 0.9, "RPBE": 0.19, "ωB97M-V on a cluster": 0.95}, "agreement": "The slab's 3 methods with dispersion agree on the sign, and span 0.40 eV, or 53% of r²SCAN+rVV10's value. RPBE, without dispersion, has the same sign as r²SCAN+rVV10.", "zero_point_term_to_add_eV": {"r²SCAN+rVV10": -0.03}}, {"quantity": "reaction energy before anything leaves", "definition": "The energy of the path's end less that of the reactants apart.", "eV": {"r²SCAN+rVV10": 0.41, "HSE06-D3(BJ)": 0.65, "rev-vdW-DF2": 0.54, "RPBE": 0.37, "ωB97M-V on a cluster": 0.48}, "agreement": "The slab's 3 methods with dispersion agree on the sign, and span 0.24 eV, or 59% of r²SCAN+rVV10's value. RPBE, without dispersion, has the same sign as r²SCAN+rVV10.", "zero_point_term_to_add_eV": {"r²SCAN+rVV10": -0.02}}, {"quantity": "desorption energy of what leaves", "definition": "The energy of the products apart less that of the path's end. It includes the surface's relaxation afterwards, and no barrier to it was searched for.", "eV": {"r²SCAN+rVV10": 0.35, "HSE06-D3(BJ)": 0.51, "rev-vdW-DF2": 0.36, "RPBE": -0.18, "ωB97M-V on a cluster": 0.47}, "agreement": "The slab's 3 methods with dispersion agree on the sign, and span 0.16 eV, or 46% of r²SCAN+rVV10's value. RPBE, without dispersion, has the opposite sign to r²SCAN+rVV10.", "zero_point_term_to_add_eV": {"r²SCAN+rVV10": -0.01}}], "rate_constants": {"about": "log₁₀ of rates in s⁻¹ over one saddle at one site, by harmonic transition-state theory. Each takes its method's energies, and r²SCAN+rVV10's quantum vibrations of the atoms that the zero-point terms cover, with those under 50 cm⁻¹ raised to that. The spread is that of the methods with dispersion. It isn't the whole error, since tunnelling, other paths, anharmonic motion and the other atoms' entropy are left out. None is given where a barrier is too low for the theory, or from a molecule that the method binds by under 3kT. They haven't been checked against measurements, and aren't rates of growth or etching.", "tables": [{"of": "From the gas over the saddle. It's for a free site and an ideal gas at 1 Torr, and holds while adsorbed molecules mostly desorb again. None is given where they would mostly fill the site.", "rates": [{"celsius": 25, "log10_per_second": {"r²SCAN+rVV10": -30.7, "HSE06-D3(BJ)": -35.0, "rev-vdW-DF2": -28.0, "RPBE": -29.1, "ωB97M-V on a cluster": -37.0}, "spread_in_decades": 9.0}, {"celsius": 250, "log10_per_second": {"r²SCAN+rVV10": -16.5, "HSE06-D3(BJ)": -19.0, "rev-vdW-DF2": -15.0, "RPBE": -15.6, "ωB97M-V on a cluster": -20.1}, "spread_in_decades": 5.1}, {"celsius": 600, "log10_per_second": {"r²SCAN+rVV10": -8.8, "HSE06-D3(BJ)": -10.3, "rev-vdW-DF2": -7.9, "RPBE": -8.3, "ωB97M-V on a cluster": -11.0}, "spread_in_decades": 3.1}]}, {"of": "From the path's start over the saddle. The molecule can desorb instead, so this doesn't rank gases by how readily they react.", "rates": [{"celsius": 25, "log10_per_second": {"r²SCAN+rVV10": -26.0, "HSE06-D3(BJ)": -29.8, "rev-vdW-DF2": -22.9, "RPBE": null, "ωB97M-V on a cluster": -31.5}, "spread_in_decades": 8.6}, {"celsius": 250, "log10_per_second": {"r²SCAN+rVV10": -10.3, "HSE06-D3(BJ)": -12.4, "rev-vdW-DF2": -8.5, "RPBE": null, "ωB97M-V on a cluster": -13.4}, "spread_in_decades": 4.9}, {"celsius": 600, "log10_per_second": {"r²SCAN+rVV10": -2.0, "HSE06-D3(BJ)": null, "rev-vdW-DF2": null, "RPBE": null, "ωB97M-V on a cluster": null}}]}, {"of": "Backwards from the path's end over the saddle. The molecule can desorb instead, so this doesn't rank gases by how readily they react.", "rates": [{"celsius": 25, "log10_per_second": {"r²SCAN+rVV10": -13.9, "HSE06-D3(BJ)": -14.3, "rev-vdW-DF2": -9.1, "RPBE": null, "ωB97M-V on a cluster": -19.1}, "spread_in_decades": 10.0}, {"celsius": 250, "log10_per_second": {"r²SCAN+rVV10": -2.4, "HSE06-D3(BJ)": -2.6, "rev-vdW-DF2": 0.4, "RPBE": null, "ωB97M-V on a cluster": -5.4}, "spread_in_decades": 5.8}, {"celsius": 600, "log10_per_second": {"r²SCAN+rVV10": 3.7, "HSE06-D3(BJ)": 3.5, "rev-vdW-DF2": 5.3, "RPBE": null, "ωB97M-V on a cluster": 1.9}, "spread_in_decades": 3.4}]}]}, "notes": ["A separate search over sites and conformers found no product of this equation alone that lies more than 0.05 eV below this path's.", "HSE06-D3(BJ)'s values, and any that build on them, are less sure for the saddle, where r²SCAN+rVV10's gap is under 0.3 eV, since exact exchange on so few k-points can open a false gap."], "states": {"about": "All of these are r²SCAN+rVV10's, unless a key names another method. An atom's number is its place in the cell, and a bonded neighbour is any atom within about 1.3 times the sum of the covalent radii, which at a saddle can be a mere contact. Energies count from the surface before the step, with any arriving gas far away. An imaginary wavenumber is from DFT's curvature along a direction that the optimiser's model gave, so its size is roughly a lower limit. Stiff vibrations are the harmonic ones above 1300 cm⁻¹, of the atoms around the reacting bonds alone. A slab's gap and edges are those of the whole thin slab at its k-points, surface states and underside included, so they aren't the material's own. Those points omit Γ, so they can overstate even the slab's gap, and serve only to compare states. Where a molecule has no bound empty level, its LUMO is a state of its box. The dipole is the whole cell's, and is positive where its positive end is on top. Bader's charges are left out where their basins were doubtful, and on a slab with covalent bonds between like atoms, where their signs can mislead. Hirshfeld's are on another scale, and are usually several times smaller. ", "in_order": [{"state": "the surface before the step", "is": "a minimum", "lengths_Å": {"Ge72–Ge46": 2.46}, "bonded_neighbours_Å": {"Ge46": "Ge40 2.45, Ge39 2.45, Ge37 2.45, Ge72 2.46", "Ge72": "Br75 2.32, Br73 2.32, Br74 2.32, Ge46 2.46"}, "hirshfeld_charges_e": {"Ge46": 0.01, "Ge72": 0.24}, "gap_eV": {"r²SCAN+rVV10": 1.49, "HSE06-D3(BJ)": 1.82}, "band_edges_from_the_vacuum_eV": {"r²SCAN+rVV10": {"highest_filled": -5.28, "lowest_empty": -3.79}, "HSE06-D3(BJ)": {"highest_filled": -5.46, "lowest_empty": -3.64}}, "dipole_e_Å": -0.41}, {"state": "the arriving gas", "is": "a molecule of H₂O", "lengths_Å": {"O76–H77": 0.96}, "stiff_vibrations_per_cm": [1629, 3778, 3882], "bonded_neighbours_Å": {"O76": "H77 0.96, H78 0.96", "H77": "O76 0.96"}, "hirshfeld_charges_e": {"O76": -0.31, "H77": 0.15}, "homo_lumo_gap_eV": {"r²SCAN+rVV10": 7.19, "HSE06-D3(BJ)": 7.95}}, {"state": "the path's start", "is": "a minimum", "energy_eV": -0.28, "lengths_Å": {"Ge72–O76": 4.31, "Ge46–H77": 5.49, "O76–H77": 0.96, "Ge72–Ge46": 2.47}, "stiff_vibrations_per_cm": [1629, 3712, 3828], "bonded_neighbours_Å": {"Ge46": "Ge40 2.45, Ge39 2.45, Ge37 2.45, Ge72 2.47", "Ge72": "Br75 2.32, Br73 2.33, Br74 2.34, Ge46 2.47", "O76": "H77 0.96, H78 0.97", "H77": "O76 0.96"}, "hirshfeld_charges_e": {"Ge46": 0.01, "Ge72": 0.24, "O76": -0.28, "H77": 0.15}, "gap_eV": {"r²SCAN+rVV10": 1.43, "HSE06-D3(BJ)": 1.81}, "dipole_e_Å": -0.28}, {"state": "the saddle", "is": "a saddle", "energy_eV": 1.98, "lengths_Å": {"Ge72–O76": 1.95, "Ge46–H77": 2.05, "O76–H77": 1.06, "Ge72–Ge46": 3.63}, "angles_deg": {"H77–O76–Ge72": 98, "Ge46–Ge72–O76": 59, "O76–H77–Ge46": 166, "Ge72–Ge46–H77": 37}, "imaginary_wavenumber_per_cm": 220, "stiff_vibrations_per_cm": [1356, 2013, 3504], "bonded_neighbours_Å": {"Ge46": "Ge39 2.45, Ge37 2.46, Ge40 2.47", "Ge72": "O76 1.95, Br74 2.29, Br75 2.29, Br73 2.30", "O76": "H78 0.98, H77 1.06, Ge72 1.95", "H77": "O76 1.06"}, "hirshfeld_charges_e": {"Ge46": -0.07, "Ge72": 0.38, "O76": -0.16, "H77": 0.07}, "gap_eV": {"r²SCAN+rVV10": 0.11, "HSE06-D3(BJ)": 0.43}, "dipole_e_Å": 0.23}, {"state": "the path's end", "is": "a minimum", "energy_eV": 0.41, "lengths_Å": {"Ge72–O76": 1.75, "Ge46–H77": 1.54, "O76–H77": 3.03, "Ge72–Ge46": 4.53}, "stiff_vibrations_per_cm": [2082, 3647], "bonded_neighbours_Å": {"Ge46": "H77 1.54, Ge39 2.43, Ge40 2.44, Ge37 2.44", "Ge72": "O76 1.75, Br74 2.27, Br73 2.28, Br75 2.29", "O76": "H78 0.97, Ge72 1.75", "H77": "Ge46 1.54"}, "hirshfeld_charges_e": {"Ge46": 0.05, "Ge72": 0.4, "O76": -0.28, "H77": -0.08}, "gap_eV": {"r²SCAN+rVV10": 1.46, "HSE06-D3(BJ)": 1.82}, "dipole_e_Å": -0.11}, {"state": "the surface after the step", "is": "a minimum", "lengths_Å": {"Ge46–H77": 1.54}, "stiff_vibrations_per_cm": [2037], "bonded_neighbours_Å": {"Ge46": "H77 1.54, Ge39 2.44, Ge40 2.44, Ge37 2.44", "H77": "Ge46 1.54"}, "hirshfeld_charges_e": {"Ge46": 0.05, "H77": -0.06}, "gap_eV": {"r²SCAN+rVV10": 1.49, "HSE06-D3(BJ)": 1.82}, "band_edges_from_the_vacuum_eV": {"r²SCAN+rVV10": {"highest_filled": -4.69, "lowest_empty": -3.2}, "HSE06-D3(BJ)": {"highest_filled": -4.87, "lowest_empty": -3.05}}, "dipole_e_Å": 0.0}, {"state": "the leaving gas", "is": "a molecule of GeHOBr₃", "lengths_Å": {"Ge72–O76": 1.76}, "stiff_vibrations_per_cm": [3781], "bonded_neighbours_Å": {"Ge72": "O76 1.76, Br74 2.26, Br73 2.28, Br75 2.28", "O76": "H78 0.97, Ge72 1.76"}, "hirshfeld_charges_e": {"Ge72": 0.39, "O76": -0.3}, "homo_lumo_gap_eV": {"r²SCAN+rVV10": 4.45, "HSE06-D3(BJ)": 5.35}}]}, "structures": {"about": "Positions in Å of the reacting groups and the atoms that hold them, with the vacuum along +z. The minima and saddles are r²SCAN+rVV10's. The slab is periodic in its plane, so two bonded atoms may be printed a cell apart.", "the path's start": "Ge37 1.98 8.10 14.09; Ge39 4.01 4.58 14.09; Ge40 6.05 8.11 14.13; Ge46 4.02 6.93 14.79; Ge72 4.03 6.91 17.25; Br73 5.86 5.83 18.19; Br74 4.10 9.06 18.19; Br75 2.17 5.90 18.21; O76 7.70 9.15 17.63; H77 8.06 8.46 18.18; H78 6.76 9.19 17.88", "the saddle": "Ge37 2.05 8.06 14.12; Ge39 4.00 4.66 14.11; Ge40 5.93 8.05 14.03; Ge46 4.00 6.92 15.08; Ge72 4.11 6.82 18.70; Br73 5.13 7.05 20.75; Br74 2.35 8.27 18.59; Br75 3.68 4.58 18.45; O76 5.59 7.55 17.66; H77 5.19 7.38 16.69; H78 6.48 7.14 17.72", "the path's end": "Ge37 2.00 8.09 14.06; Ge39 4.01 4.62 14.06; Ge40 6.00 8.10 14.08; Ge46 4.00 6.92 14.83; Ge72 5.25 7.47 19.16; Br73 6.11 7.87 21.23; Br74 3.12 8.26 19.05; Br75 5.34 5.22 18.73; O76 6.16 8.33 17.93; H77 3.98 6.91 16.37; H78 6.86 7.78 17.55"}, "notes_on_the_results": {"doubts": ["Another proposed path, which might be lower, came to nothing in DFT. It reacted in another way first.", "One of the potential's lowest adsorbed complexes reacted as DFT relaxed it, by this step or another, so there may be a way with no barrier."]}, "run_times": ["relaxations with the learned potential PET-MAD and D3(BJ) (75 atoms): 41 s on 8 vCPUs (Intel Xeon).", "search for the step's paths with the learned potential PET-MAD and D3(BJ) (78 atoms): 2,246 s on 16 vCPUs (Intel Xeon).", "starts for a second search with the learned potential PET-MAD and D3(BJ) (78 atoms): 186 s on 8 vCPUs (AMD EPYC).", "searches for saddles and their ends with a learned potential, and not DFT (78 atoms): 18 s on one shared H100.", "single points on a second search's paths with the learned potential PET-MAD and D3(BJ) (78 atoms): 92 s on 4 vCPUs (AMD EPYC).", "search for the lowest product with the learned potential PET-MAD and D3(BJ) (78 atoms): 101 s on 16 vCPUs (AMD EPYC).", "first guesses at the step's saddles with the learned potential PET-MAD and D3(BJ) (78 atoms): 172 s on 16 vCPUs (AMD EPYC).", "relaxations with a learned potential, and not DFT (72 atoms): 27 s on one shared H100.", "checks of the proposed structures with the learned potential PET-MAD and D3(BJ) (78 atoms): 29 s on 8 vCPUs (Intel Xeon).", "single points of a molecule or a capped cluster in HSE06-D3(BJ), ωB97M-V, r²SCAN+rVV10, in a triple-zeta basis, in PySCF, 4 runs (17 to 20 atoms): 187 to 280 s each on 16 vCPUs (AMD EPYC, Intel Xeon).", "single points of a molecule or a capped cluster in HSE06-D3(BJ), ωB97M-V, r²SCAN+rVV10, in a triple-zeta basis, in PySCF, 3 runs (3 to 14 atoms): 12 to 103 s each on 8 vCPUs (AMD EPYC)."]}